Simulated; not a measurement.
{"formula": "CaSiO3", "space_group": "P-1", "property": "surface energy and band edges", "of": {"face": "(0 1 0)", "termination": "Si, with CaO at 0.15 Å beneath it as cut"}, "method": {"name": "r²SCAN on a slab, with HSE06 for the band edges that are marked so", "program": "dft", "known_error": "In our tests on ten faces, ionisation energies were on average 0.4 eV off in HSE06 and 0.8 in r²SCAN, and up to 1.1 and 1.7 too low (MgO), and seven faces' affinities 0.3 and 0.4 eV off on average, and up to 0.9 and 1.2; the surface energy is untested."}, "notes": ["The cut parts groups that share a corner in the crystal, and leaves the bridging O on only one of them. Such a face may bond again in a way that wasn't found, and lie much lower.", "The band edges are the crystal's own, and leave out the face's states in the gap.", "The cut breaks 10.7 Ca–O (2.31 to 2.49 Å) and 3.6 Si–O (1.64 Å) bonds per nm², for the two new faces together.", "The slab is bare and stoichiometric. A learned potential (PET-OMat) chose its cut and starting positions, from which r²SCAN relaxed it, with its middle held. A reconstruction may have been missed.", "The remaining notes are on the crystal's structure and ground state.", "The gap in r²SCAN is typically 20 to 30% too narrow, by our tests."], "caution": "Some of these results are doubtful; see the notes after them.", "values": {"surface_energy_J_per_m2": 1.32, "ionisation_energy_eV": 5.88, "electron_affinity_eV": 0.32, "ionisation_energy_hse06_eV": 6.65, "electron_affinity_hse06_eV": -0.02, "gap_at_face_eV": 4.11, "filled_surface_states_above_valence_top_eV": 0.32, "empty_surface_states_below_conduction_bottom_eV": 1.14, "tensile_surface_stress_averaged_over_directions_N_per_m": 0.4, "outer_atoms_move_out_from_slab_middle_A": {"Si": -0.46}}, "structure": {"cell": {"a": 7.075, "b": 7.32, "c": 7.925, "alpha": 103.42, "beta": 95.33, "gamma": 90.05}, "sites": [["Ca", "2i", 0.0289, 0.2509, 0.0054], ["Ca", "2i", 0.2602, 0.9235, 0.6996], ["Ca", "2i", 0.2633, 0.4293, 0.7039], ["Si", "2i", 0.2302, 0.5462, 0.3152], ["Si", "2i", 0.2308, 0.1119, 0.3149], ["Si", "2i", 0.4434, 0.7763, 0.103], ["O", "2i", 0.0346, 0.5634, 0.1983], ["O", "2i", 0.0357, 0.036, 0.1963], ["O", "2i", 0.2348, 0.1266, 0.5183], ["O", "2i", 0.2358, 0.6328, 0.5199], ["O", "2i", 0.2724, 0.3208, 0.2801], ["O", "2i", 0.2998, 0.731, 0.9288], ["O", "2i", 0.3298, 0.2267, 0.9021], ["O", "2i", 0.4063, 0.6293, 0.2296], ["O", "2i", 0.4075, 0.9877, 0.2273]], "relaxed_in": "r²SCAN", "starting_structure": "a measured one from the Crystallography Open Database", "slab": {"atoms": 90, "thickness_A": 21.4, "surface_cell": {"a": 7.08, "b": 7.92, "gamma": 84.7}}}, "ground_state": {"method": "r²SCAN", "program": "dft", "energy_above_hull_meV_per_atom": 0, "magnetic_order": "none"}, "notes_on_the_results": {"notes": ["The lowest of the face's empty states lies only 1.46 eV under the vacuum level, and so may reach well outside the face.", "The face's states suggest that broken Si–O bonds are left dangling, and a face that rebonds can have a far lower energy and other band edges."]}, "run_times": {"this_property": ["The learned potential PET-OMat, first guess at the structure, which DFT may not use (30 atoms): 16 s on 4 vCPUs (AMD EPYC).", "The learned potential PET-OMat, screening and relaxations of candidate slabs, 4 runs: from 6.2 min (at most 128 atoms, 1 face) to 24 min (at most 128 atoms, 13 faces) on 16 vCPUs (AMD EPYC), summing to 44 min.", "r²SCAN relaxation in a fixed cell, 6 runs (cell with vacuum): from 21 s (60 atoms, 9 k-points, 6 steps) to 44 s (90 atoms, 9 k-points, 7 steps) on 16 vCPUs, summing to 3.0 min.", "r²SCAN single point, 12 runs: from 7 s (30 atoms, 36 k-points) to 35 s (90 atoms, 6 k-points, cell with vacuum) on 16 vCPUs (AMD EPYC), summing to 3.4 min.", "r²SCAN single point with band energies, 4 runs: from 6 s (30 atoms, 3×3×3 k-mesh, bands at 1 k-point) to 71 s (90 atoms, 9 k-points, bands at 20 k-points, cell with vacuum) on 16 vCPUs, summing to 3.6 min.", "r²SCAN single point with band energies (30 atoms, 18 k-points, bands at 1 k-point): 10 s on 4 vCPUs (AMD EPYC).", "HSE06 single point with band energies (30 atoms, 18 k-points, bands at 1 k-point): 25 s on 16 vCPUs (AMD EPYC).", "HSE06 single point, 3 runs (60 atoms, 4 k-points, cell with vacuum): 14 to 18 min each on 16 vCPUs (AMD EPYC), summing to 48 min.", "Together these used 27 vCPU-hours.", "These runs were for 3 cuts of its faces together."]}}